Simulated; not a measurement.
{"formula": "Mg2Rh5GaP2", "space_group": "P4/mbm", "property": "plasma frequency and Fermi velocity", "method": {"name": "r²SCAN", "program": "The DFT code and BoltzTraP2 26.3.1", "known_error": "In our tests on 28 metals, its plasma frequencies missed the measured ones by 13% in the median and were mostly too high, most of all in the magnets Fe and FeSn, at 1.7 and 2.6 times the measured."}, "notes": ["BoltzTraP2 interpolated the bands from 200 irreducible k-points. The sums over the Fermi surface are at 300 K, without spin–orbit coupling. The plasma frequency is Drude's, unscreened. All electrons are taken to have one mean free path λ, which isn't calculated. Correlations that make electrons heavier are left out."], "values": {"plasma_frequency_eV": 3.86, "rms_fermi_velocity_1e5_m_per_s": 5.22, "resistivity_times_mean_free_path_1e-16_ohm_m2": 19.3, "lowest_plasma_frequency_eV": 2.33, "highest_plasma_frequency_eV": 5.82, "resistivity_times_mean_free_path_along_best_axis_1e-16_ohm_m2": 8.98, "resistivity_times_mean_free_path_along_worst_axis_1e-16_ohm_m2": 45.5}, "structure": {"cell": {"a": 9.303, "c": 3.324}, "sites": [["Mg", "4g", 0.1717, 0.6717, 0], ["Rh", "2c", 0, 0.5, 0.5], ["Rh", "8j", 0.0734, 0.2092, 0.5], ["Ga", "2a", 0, 0, 0], ["P", "4g", 0.3704, 0.8704, 0]], "relaxed_in": "r²SCAN", "starting_structure": "a calculated one from the Alexandria database"}, "ground_state": {"method": "r²SCAN", "program": "dft", "energy_above_hull_meV_per_atom": 42, "magnetic_order": "none"}, "notes_on_the_results": {"notes": ["The plasma frequency is 2.33 eV in the ab plane and 5.82 along c, with a root mean square of 3.86. On their own k-mesh, these sums have 0.30 states per eV and atom at the Fermi level.", "The resistivity times λ is 45.5 × 10⁻¹⁶ Ω m² in the ab plane and 8.98 along c, with a harmonic mean of 19.3."]}, "run_times": {"this_property": ["r²SCAN single point with band energies, 5 runs (20 atoms, 144 k-points): from 12 s (bands at 40 k-points) to 95 s (bands at 320 k-points) on 16 vCPUs (Intel Xeon), summing to 3.5 min.", "BoltzTraP2, band interpolation and Boltzmann transport, 3 runs (20 atoms, 10 bands): from 3 s (40 irreducible k-points) to 4 s (200 irreducible k-points) on 4 vCPUs (AMD EPYC), summing to 11 s.", "Together these used 57 vCPU-minutes."]}}